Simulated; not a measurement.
{"formula": "Sc3Rh4Zn", "space_group": "R-3m", "property": "surface energy and work function", "of": {"face": "(0 0 0 1)", "terminations": ["Zn, with Rh at 0.93 Å beneath it as cut", "Rh, with Sc at 0.77 Å beneath it as cut"]}, "method": {"name": "r²SCAN on a slab", "program": "dft", "known_error": "In our r²SCAN tests, work functions were 0.2 eV too low on average and up to 0.7 (37 faces of 16 crystals), and five elements' mean surface energies within 21% of measurement; compounds' are untested."}, "notes": ["The surface stress is rough: in our test on one face of a metal, it went from 0.8 to 1.9 N/m with the mesh and the thickness.", "The cut breaks 23.2 Rh–Zn (2.71 to 2.74 Å), 17.4 Sc–Zn (3.08 Å) and 11.6 Sc–Rh (2.62 Å) bonds per nm², for the two new faces together.", "The slab's two sides differ, so its energy and stress are their means, and any pair of numbers is in the order of the terminations.", "The slab is bare and stoichiometric. A learned potential (PET-OMat) chose its cut and starting positions, from which r²SCAN relaxed it, with its middle held. A reconstruction may have been missed, and no other thickness was tried."], "structure": {"cell": {"a": 4.459, "c": 21.781}, "sites": [["Sc", "3a", 0, 0, 0], ["Sc", "6c", 0, 0, 0.2443], ["Rh", "6c", 0, 0, 0.1241], ["Rh", "6c", 0, 0, 0.3758], ["Zn", "3b", 0, 0, 0.5]], "relaxed_in": "r²SCAN", "starting_structure": "a calculated one from the Alexandria database", "slab": {"atoms": 16, "thickness_A": 14.5, "surface_cell": {"a": 4.46, "b": 4.46, "gamma": 120.0}}}, "values": {"mean_surface_energy_J_per_m2": 2.05, "work_function_eV": [4.46, 4.05], "mean_tensile_surface_stress_averaged_over_directions_N_per_m": 0.9, "outer_atoms_move_out_from_slab_middle_A": [{"Zn": -0.19}, {"Rh": -0.2}]}, "ground_state": {"method": "r²SCAN", "program": "dft", "energy_above_hull_meV_per_atom": 5, "magnetic_order": "none"}, "notes_on_the_results": {"notes": ["Another cut of this face gives 2.02 J/m²."]}, "run_times": {"this_property": ["The learned potential PET-OMat, first guess at the structure, which DFT may not use (8 atoms): 7 s on 4 vCPUs (AMD EPYC).", "The learned potential PET-OMat, screening and relaxations of candidate slabs, 3 runs (at most 112 atoms): from 38 s (1 face) to 1.9 min (15 faces) on 16 vCPUs, summing to 3.3 min.", "r²SCAN relaxation in a fixed cell, 5 runs (cell with vacuum): from 15 s (16 atoms, 81 k-points, 5 steps) to 89 s (24 atoms, 45 k-points, 4 steps) on 16 vCPUs, summing to 3.8 min.", "r²SCAN single point, 9 runs: from 10 s (16 atoms, 169 k-points, cell with vacuum) to 2.4 min (24 atoms, 104 k-points, cell with vacuum) on 16 vCPUs, summing to 7.7 min.", "r²SCAN single point (8 atoms, 1,521 k-points): 1.8 min on 4 vCPUs (Intel Xeon).", "Together these used 4.1 vCPU-hours.", "These runs were for 5 cuts of its faces together."]}}